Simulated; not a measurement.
{"formula": "BaAl2SnS6", "space_group": "C2/c", "property": "spin–orbit splittings at the band edges", "method": {"name": "r²SCAN with spin–orbit coupling", "program": "dft", "known_error": "In our tests on 11 semiconductors with no atom heavier than tellurium, r²SCAN's split-off energies were typically 5% under the measured ones (in Carrier and Wei, arXiv:cond-mat/0403409), while its gaps are usually too narrow, and its spin splittings have had only one test against measurement (Sakano et al., arXiv:1205.3005)."}, "notes": ["The bands, and so the gap, were made self-consistent with spin–orbit coupling, with no atom moved.", "The crystal has an inversion, which with time reversal keeps every level twofold, so no band's spins are split."], "caution": "The crystal's structure or ground state is in some doubt; see the notes after the results.", "values": {"r²SCAN_gap_without_the_coupling_eV": 1.05, "r²SCAN_gap_with_the_coupling_eV": 1.02, "valence_top_at": "Γ", "conduction_bottom_at": "Γ", "valence_spin_splitting_meV": 0, "valence_spin_splitting_coefficient_α_eV_Å": 0, "conduction_spin_splitting_meV": 0, "conduction_spin_splitting_coefficient_α_eV_Å": 0}, "structure": {"cell": {"a": 12.638, "b": 11.273, "c": 6.945, "beta": 107.38}, "sites": [["Ba", "4e", 0, 0.1765, 0.25], ["Al", "8f", 0.2087, 0.0912, 0.7791], ["Sn", "4e", 0, 0.6034, 0.25], ["S", "8f", 0.1034, 0.4162, 0.1323], ["S", "8f", 0.1487, 0.2753, 0.6708], ["S", "8f", 0.1375, 0.0329, 0.0179]], "relaxed_in": "r²SCAN+rVV10", "starting_structure": "a calculated one from the Alexandria database"}, "ground_state": {"method": "r²SCAN+rVV10", "program": "dft", "energy_above_hull_meV_per_atom": 83, "magnetic_order": "none"}, "notes_on_the_results": {"notes": ["Without the coupling, neither edge is a threefold level that lies clear of the other bands, so no split-off energy is given.", "The remaining notes are on the crystal's structure and ground state.", "The crystal's relaxation moved far from the starting structure.", "At its size, the gap in r²SCAN+rVV10 is typically 20 to 40% too narrow, by our tests, and can be under half the real one."]}, "run_times": {"this_property": ["r²SCAN single point (20 atoms, 24 k-points): 13 s on 4 vCPUs (AMD EPYC).", "r²SCAN single point (20 atoms, 90 k-points): 10 s on 16 vCPUs (AMD EPYC).", "r²SCAN single point with band energies (20 atoms, 24 k-points, bands at 67 k-points): 16 s on 16 vCPUs (AMD EPYC).", "r²SCAN single point with band energies, 2 runs (20 atoms, 24 k-points): 16 s (bands at 11 k-points) and 17 s (bands at 5 k-points) on 4 vCPUs (AMD EPYC).", "r²SCAN+SOC single point with band energies (20 atoms, 24 k-points, with a search for the band edges over many further k-points): 19 s on 16 vCPUs (AMD EPYC).", "Together these used 15 vCPU-minutes."]}}